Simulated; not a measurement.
{"formula": "MnSiTe3", "space_group": "R-3", "property": "orbital make-up of the electronic states", "method": {"name": "r²SCAN+rVV10, with Löwdin's projections of the states", "program": "our DFT code", "known_error": "In our tests on 61 crystals, our DFT code and VASP agreed within 0.05 eV on a centre and 1 point on a share nine times in ten, but another choice of orbitals often changes a share by 10 to 60% of itself, and typically moves a centre by 0.1 eV, or by 0.3 for an early metal's d and 0.7 for a metal's p."}, "notes": ["Our DFT code projects the states on free atoms' orbitals, made orthogonal by Löwdin's method, and our own script averages over energy, so counts and shares are approximate.", "A shell's centre is the mean energy of the middle 80% of its filled states, over all its element's atoms, and its marks are the means around their 10% and 90% points. Its count includes its share of the bonds, so a formally empty shell has one too.", "Energies are from the Fermi level, and states are counted down to −12 eV, or −17 for Si 3p, Te 5s and Te 5p. A shell may have gaps between its marks, so its centre is a mean and needn't be a level. Weight in a distant band can pull a mark far out, and the centre too.", "Densities of states are of both spins, and are converged to about 5%, except beside narrow peaks and in dips. Those at the Fermi level are averaged over about 0.1 eV, so beside a steep edge they take in its tail.", "The rest of the states lies in shells that aren't named, such as most elements' outer s, or in no orbital, as between the atoms. Most metals' empty p shells aren't projected on, so their neighbours' counts and shares take in part of that weight.", "These states are calculated without spin–orbit coupling, which would split Te 5p.", "The remaining notes are on the crystal's structure and ground state.", "r²SCAN+rVV10 can give a metal moments that are too large, or that the real one lacks, and can choose the wrong order."], "caution": "The crystal's structure or ground state is in some doubt; see the notes after the results.", "values": {"filled_shells": {"Mn 3d": {"electrons_per_atom": 5.4, "centre_eV": -3.5, "lower_mark_eV": -4.4, "upper_mark_eV": -1.8}, "Si 3p": {"electrons_per_atom": 2.6, "centre_eV": null, "lower_mark_eV": null, "upper_mark_eV": -1.7}, "Te 5s": {"electrons_per_atom": 1.8, "centre_eV": -11.2, "lower_mark_eV": -12.5, "upper_mark_eV": -6.1}, "Te 5p": {"electrons_per_atom": 4.4, "centre_eV": -2.79, "lower_mark_eV": -5.4, "upper_mark_eV": -0.9}}, "states_at_the_fermi_level_per_eV_per_atom": 0.37, "mean_states_per_eV_per_atom_in_ranges_from_the_fermi_level": {"−1.5 to 0 eV": 0.48, "−0.3 to 0 eV": 0.37, "0 to 0.3 eV": 0.36, "0 to 1.5 eV": 0.23}, "shares_at_the_fermi_level_percent": {"Te 5p": 77, "Mn 3d": 15, "Si 3p": 3, "Te 5s": 1, "the rest": 4}, "states_at_the_fermi_level_per_eV_per_atom_of_its_element": {"Mn 3d": 0.29, "Si 3p": 0.062, "Te 5s": 0.007, "Te 5p": 0.48}}, "structure": {"cell": {"a": 6.856, "c": 20.711}, "sites": [["Mn", "6c", 0, 0, 0.1659], ["Si", "6c", 0, 0, 0.4446], ["Te", "18f", 0.0022, 0.3558, 0.414]], "relaxed_in": "r²SCAN+rVV10", "starting_structure": "a calculated one from the Alexandria database"}, "ground_state": {"method": "r²SCAN+rVV10", "program": "our DFT code", "energy_above_hull_meV_per_atom": 0, "magnetic_order": "ferromagnetic"}, "notes_on_the_results": {"notes": ["Part of Si 3p lies far down, among the s bands, which pull its lower mark down to −11.5 eV, and can pull its centre too, which comes out at −4.99 eV, so neither is given as a value.", "Within 1.5 eV of the Fermi level the density of states, per eV and atom and averaged over about 0.1 eV, is highest (0.80) at the lower end of that range. Within 1.5 eV of the Fermi level it is lowest (0.082) at +1.10 eV.", "The remaining notes are on the crystal's structure and ground state.", "The Mn ions lie on a symmetry axis and, by a rough count from the net moment, may have their d level partly filled. Uniform strains that split it led to no clearly lower state, but no run started from a Jahn–Teller distortion that alternates from ion to ion. So r²SCAN+rVV10 could have missed a gap that needs such a distortion, or an order of the orbitals or charges."]}, "run_times": {"this_property": ["Our DFT code, r²SCAN+rVV10 single point with density of states (10 atoms, 6×6×6 k-mesh, 12×12×12 k-mesh for the density of states, spin-polarised): 84 s on 16 vCPUs (AMD EPYC)."]}}